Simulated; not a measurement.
{"formula": "Be2SnGeAs4", "space_group": "I-4", "property": "point defect", "of": {"defect": "Al on Be's site", "site": ["Be", "2c", 0, 0.5, 0.25]}, "method": {"name": "r²SCAN supercell at one k-point, searched from several starting structures in PBEsol, corrected for its size, and set against HSE06's band edges", "program": "VASP 6.6.1, with our DFT code for the band edges and the permittivity, and pydefect 0.10.1 for the correction", "known_error": "Twenty donors' levels were 0.15 eV from measured ones on average, but the seven deeper than 0.1 eV were 0.4 off and the worst 1.4; formation energies were 0.5 eV off for Schottky and Frenkel pairs, nearly all in halides, and a like calculation of neutral oxygen vacancies was 0.8 eV off."}, "notes": ["Charges from +1 to −1 were calculated, in a supercell of 48 atoms whose images lie 10.3 Å apart. There, at one mean-value k-point, away from Γ, VASP relaxed nine defect structures with PBEsol, and then, with r²SCAN, the best at each charge that the defect held. A relaxation stops, often at its first step in the second functional, once it is predicted to gain under 4 meV more in the first or 8 meV in the second, and that gain is counted. One that runs out of steps may have up to 50 meV left. The size correction (after Kumagai and Oba) uses a static permittivity of 12.8 to 12.9 by axis. Of two sites it is on the one that is lowest at a charge of +1, by 0.11 eV in PBEsol. Its other charges were started only there, and on another site its levels may differ.", "Only the nearest neighbours are listed, so longer bonds may be left out.", "The remaining notes are on the crystal's structure and ground state.", "With spin–orbit coupling a gap in r²SCAN is usually too narrow, so it needn't be nearer the real one than the gap without."], "caution": "Some of these results are doubtful; see the notes after them.", "values": {"host_band_gap_eV": 1.3, "stable_charges": [1, 0], "transition_levels": [{"charges": "+1/0", "above_valence_band_eV": 1.28, "below_conduction_band_eV": 0.03, "kind": "shallow donor"}], "formation_energy_with_fermi_level_at_valence_band_top_eV": {"+1": -0.23, "0": 1.05}, "formation_energy_with_fermi_level_in_mid_gap_eV": 0.42, "growth_for_these_energies": {"favours_the_defect": "most", "chemical_potentials_from_elements_at_0_K_eV": {"Al": -1.13, "Be": -0.73}, "in_equilibrium_with": ["the phases into which the crystal would decompose, in its place", "solid BeGeAs₂ from the Materials Project", "solid AlAs from the Materials Project", "solid SnAs (structure by analogy)"]}}, "structure": {"cell": {"a": 5.509, "c": 11.079}, "sites": [["Be", "2a", 0, 0, 0], ["Be", "2c", 0, 0.5, 0.25], ["Sn", "2b", 0, 0, 0.5], ["Ge", "2d", 0, 0.5, 0.75], ["As", "8g", 0.21, 0.2363, 0.1298]], "relaxed_in": "r²SCAN", "starting_structure": "a calculated one from the Open Quantum Materials Database"}, "ground_state": {"method": "r²SCAN", "program": "our DFT code", "energy_above_hull_meV_per_atom": 11, "magnetic_order": "none"}, "notes_on_the_results": {"notes": ["Aligned by the mean electrostatic potential, HSE06's valence-band top lies 0.19 eV below r²SCAN's, and its conduction-band bottom 0.17 eV above r²SCAN's, whose gap is 0.94 eV with the supercell's settings. These values leave out spin–orbit coupling, which narrows the ground state's gap by 0.10 eV. Unless it is said below, a deep level stays put while those edges move, so its depth changes by that edge's shift.", "The level (+1/0) is shallow: no deeper state of its electron was found by a search that began in PBEsol, and a hydrogen-like model with a calculated band mass of 0.34 free-electron masses binds it by roughly 0.028 eV.", "At a charge of +1, it has 4 As at 2.43 Å, where Be had 4 As at 2.29 Å.", "These energies put the crystal 11 meV per atom above its competing phases of other formulas, which is within the functional's error, so it is taken as level with them, which narrows the chemical potentials' range or fixes them.", "At a charge of −1 the extra electrons spread widely from each of the search's usual starting structures that settled in PBEsol, whose conduction band lies too low. So four distorted starting structures were relaxed again at a k-point where that band lies 0.49 eV higher. None gave a settled structure with those electrons localised in the gap. A DX centre isn't ruled out.", "With the Fermi level less than 0.23 eV above the valence-band top its energy is below zero, so it would form until it had pushed the Fermi level back.", "The remaining notes are on the crystal's structure and ground state.", "At its size, the gap in r²SCAN is typically 20 to 40% too narrow, by our tests, and can be under half the real one."]}, "run_times": {"this_property": ["Our DFT code, r²SCAN single point (8 atoms, 4×4×4 k-mesh): 7 s on 4 vCPUs (AMD EPYC).", "Our DFT code, HSE06 single point with band energies (8 atoms, 5×5×5 k-mesh, bands at 2 k-points): 60 s on 16 vCPUs (AMD EPYC).", "Our DFT code, r²SCAN single point with band energies (8 atoms, 128 k-points, bands at 4 k-points): 23 s on 4 vCPUs (Intel Xeon).", "Our DFT code, r²SCAN DFPT Γ-point phonons, permittivity and Born charges with their ground state (8 atoms, 128 k-points, 432-point k-mesh for the density and further k-points of its own for the field's response): 59 s on 16 vCPUs (AMD EPYC).", "pydefect, finite-size charge corrections, 8 runs: 2 to 3 s each on 4 vCPUs (AMD EPYC), summing to 17 s.", "Its runs, timed or not, include those on the perfect crystal, and any on an element, but not those behind its hull of competing phases."]}}